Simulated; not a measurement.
{"formula": "GaP2O6F", "space_group": "C2/c", "property": "phonon spectrum", "method": {"name": "harmonic phonons by finite displacements in r²SCAN", "program": "Our DFT code for the forces and phonopy 4.13 for the dynamical matrices, with our own scripts for the force constants, their interpolation and the sums", "known_error": "In our tests of r²SCAN, 11 of 136 crystals with a measured structure had an imaginary mode, and in 7 crystals whose lowest mode was at 20i to 73i cm⁻¹, VASP's lay within 9 cm⁻¹ of it. Those tests had phonopy's usual interpolation, and not this one, which hasn't been tested against measurement. It's least sure for the softest sound waves, which it can make too stiff or too soft, above all in layers, chains or molecules."}, "notes": ["The force constants are from frozen waves at 6 distinct wavevectors, on a superlattice that is at least 8 Å across.", "The LO–TO splitting is from Born charges and ε∞ found by perturbation theory in our DFT code with r²SCAN.", "The optical frequencies at Γ are without the shift of the longitudinal modes.", "The zone's boundary is listed only where a wave doubles the cell.", "A negative frequency is an imaginary one.", "Wavevectors q are in the reciprocal axes of the conventional cell.", "The remaining notes are on the crystal's structure and ground state.", "The gap in r²SCAN is typically 20 to 30% too narrow, by our tests."], "caution": "Some of these results are doubtful; see the notes after them.", "values": {"has_imaginary_modes": true, "most_imaginary_frequency_cm-1": -176, "most_imaginary_at": "Γ", "highest_frequency_cm-1": 1408, "optical_frequencies_at_gamma_cm-1": [-176, -173, 48, 71, 83, 91, 122, 160, 161, 190, 205, 206, 222, 231, 243, 243, 251, 255, 256, 286, 292, 298, 312, 325, 326, 330, 348, 376, 390, 391, 407, 440, 456, 488, 499, 513, 514, 613, 615, 619, 623, 713, 729, 818, 826, 934, 935, 1101, 1107, 1146, 1151, 1223, 1243, 1259, 1294, 1303, 1370], "highest_longitudinal_frequency_at_gamma_cm-1": 1398, "frequencies_at_zone_boundary_cm-1": {"q = (1/2, 1/2, 0)": [-173, -172, 58, 65, 71, 72, 109, 119, 140, 143, 157, 170, 182, 182, 198, 199, 211, 224, 227, 236, 267, 270, 278, 278, 305, 312, 320, 326, 366, 371, 381, 386, 394, 399, 456, 456, 505, 509, 516, 525, 605, 609, 616, 619, 724, 725, 825, 829, 935, 935, 1105, 1107, 1148, 1167, 1242, 1246, 1271, 1278, 1359, 1388], "q = (1, 0, 0)": [-171, -169, 76, 79, 95, 96, 120, 124, 129, 145, 159, 169, 171, 181, 186, 199, 206, 211, 235, 242, 248, 253, 255, 290, 292, 298, 326, 336, 373, 386, 388, 391, 398, 422, 428, 474, 505, 511, 532, 533, 593, 608, 608, 615, 727, 729, 812, 841, 935, 935, 1093, 1112, 1113, 1228, 1247, 1256, 1260, 1280, 1301, 1408], "q = (1/2, 1/2, 1/2)": [64, 71, 86, 100, 102, 106, 117, 146, 153, 174, 181, 186, 189, 202, 213, 216, 221, 230, 242, 250, 258, 261, 271, 283, 311, 325, 337, 353, 354, 373, 374, 380, 453, 456, 459, 467, 481, 492, 498, 503, 561, 579, 588, 591, 795, 800, 803, 804, 1037, 1050, 1054, 1073, 1171, 1186, 1195, 1219, 1247, 1285, 1292, 1342], "q = (1, 0, 1/2)": [89, 89, 104, 104, 114, 114, 138, 138, 153, 153, 180, 180, 197, 197, 214, 214, 223, 223, 242, 242, 260, 260, 265, 265, 327, 327, 340, 340, 367, 367, 381, 381, 451, 451, 464, 464, 484, 484, 502, 502, 576, 576, 583, 583, 799, 799, 803, 803, 1044, 1044, 1060, 1060, 1178, 1178, 1201, 1201, 1273, 1273, 1319, 1319], "q = (0, 0, 1/2)": [90, 90, 96, 96, 113, 113, 132, 132, 150, 150, 176, 176, 197, 197, 212, 212, 226, 226, 251, 251, 263, 263, 279, 279, 313, 313, 341, 341, 361, 361, 378, 378, 451, 451, 467, 467, 488, 488, 500, 500, 577, 577, 585, 585, 796, 796, 805, 805, 1042, 1042, 1064, 1064, 1179, 1179, 1200, 1200, 1271, 1271, 1321, 1321]}, "dispersion_cm-1": {"(ζ, 0, 0)": {"ζ = 0": [-176, -173, 0, 0, 0, 48, 71, 83, 91, 122, 160, 165, 190, 206, 206, 222, 231, 243, 244, 251, 255, 268, 286, 299, 312, 312, 325, 326, 348, 373, 376, 391, 398, 407, 440, 456, 489, 500, 513, 514, 613, 615, 619, 623, 716, 729, 818, 826, 934, 935, 1101, 1107, 1146, 1151, 1230, 1243, 1259, 1303, 1370, 1398], "ζ = 1/2*": [-173, -171, 53, 60, 82, 87, 103, 122, 124, 137, 151, 166, 182, 189, 202, 210, 215, 224, 231, 235, 241, 270, 280, 296, 306, 313, 316, 325, 371, 375, 383, 390, 397, 404, 434, 465, 504, 507, 511, 523, 610, 610, 612, 617, 722, 729, 815, 833, 935, 935, 1097, 1110, 1129, 1181, 1241, 1247, 1267, 1283, 1348, 1405], "ζ = 1": [-171, -169, 76, 79, 95, 96, 120, 124, 129, 145, 159, 169, 171, 181, 186, 199, 206, 211, 235, 242, 248, 253, 255, 290, 292, 298, 326, 336, 373, 386, 388, 391, 398, 422, 428, 474, 505, 511, 532, 533, 593, 608, 608, 615, 727, 729, 812, 841, 935, 935, 1093, 1112, 1113, 1228, 1247, 1256, 1260, 1280, 1301, 1408]}, "(0, ζ, 0)": {"ζ = 0": [-176, -173, 0, 0, 0, 48, 71, 83, 91, 122, 160, 161, 190, 205, 207, 222, 231, 243, 248, 251, 255, 256, 289, 292, 299, 312, 325, 330, 348, 364, 390, 391, 391, 407, 456, 459, 489, 499, 514, 522, 613, 617, 619, 623, 713, 729, 826, 838, 934, 935, 1107, 1110, 1146, 1223, 1243, 1252, 1259, 1294, 1303, 1382], "ζ = 1/2*": [-173, -172, 39, 55, 72, 80, 85, 112, 113, 129, 161, 170, 182, 191, 204, 207, 218, 227, 235, 246, 251, 270, 273, 278, 304, 307, 315, 327, 372, 379, 382, 390, 393, 414, 449, 466, 495, 511, 513, 527, 606, 613, 614, 619, 720, 729, 820, 839, 935, 935, 1102, 1111, 1128, 1225, 1250, 1250, 1258, 1290, 1302, 1395], "ζ = 1": [-171, -169, 76, 79, 95, 96, 120, 124, 129, 145, 159, 169, 171, 181, 186, 199, 206, 211, 235, 242, 248, 253, 255, 290, 292, 298, 326, 336, 373, 386, 388, 391, 398, 422, 428, 474, 505, 511, 532, 533, 593, 608, 608, 615, 727, 729, 812, 841, 935, 935, 1093, 1112, 1113, 1228, 1247, 1256, 1260, 1280, 1301, 1408]}, "(0, 0, ζ)": {"ζ = 0": [-173, -59, 0, 0, 0, 48, 71, 83, 91, 122, 160, 165, 190, 206, 207, 222, 231, 243, 250, 251, 255, 265, 286, 299, 305, 312, 325, 326, 337, 348, 376, 391, 400, 407, 440, 456, 489, 513, 514, 551, 613, 615, 619, 623, 718, 729, 818, 826, 935, 1025, 1101, 1107, 1146, 1151, 1224, 1243, 1259, 1303, 1320, 1370], "ζ = 1/4*": [45, 68, 72, 82, 95, 114, 117, 133, 140, 157, 164, 174, 176, 188, 190, 196, 208, 219, 245, 248, 257, 281, 291, 297, 302, 317, 321, 341, 347, 364, 377, 384, 397, 417, 430, 457, 494, 519, 527, 538, 578, 583, 611, 614, 738, 757, 822, 833, 978, 1035, 1085, 1095, 1151, 1164, 1210, 1240, 1252, 1292, 1320, 1347], "ζ = 1/2": [90, 90, 96, 96, 113, 113, 132, 132, 150, 150, 176, 176, 197, 197, 212, 212, 226, 226, 251, 251, 263, 263, 279, 279, 313, 313, 341, 341, 361, 361, 378, 378, 451, 451, 467, 467, 488, 488, 500, 500, 577, 577, 585, 585, 796, 796, 805, 805, 1042, 1042, 1064, 1064, 1179, 1179, 1200, 1200, 1271, 1271, 1321, 1321]}}, "density_of_states": {"bin_width_cm-1": 100, "percent_of_modes": [6, 16, 16, 14, 7, 9, 3, 3, 3, 2, 4, 4, 7, 3, 0], "percent_imaginary": 1.4}, "mean_frequency_cm-1": null, "zero_point_energy_meV_per_atom": null, "vibrational_entropy_J_per_K_mol_atoms": null, "isochoric_heat_capacity_J_per_K_mol_atoms": null}, "structure": {"cell": {"a": 10.956, "b": 11.875, "c": 4.208, "beta": 111.11}, "sites": [["Ga", "4e", 0, 0.2237, 0.25], ["P", "8f", 0.2322, 0.4203, 0.5541], ["O", "8f", 0.1279, 0.1073, 0.369], ["O", "8f", 0.1324, 0.3369, 0.3649], ["O", "8f", 0.2045, 0.4575, 0.8809], ["F", "4e", 0, 0.774, 0.25]], "relaxed_in": "r²SCAN", "starting_structure": "a calculated one from the Alexandria database"}, "ground_state": {"method": "r²SCAN", "program": "our DFT code", "energy_above_hull_meV_per_atom": 73, "magnetic_order": "none"}, "notes_on_the_results": {"notes": ["For the interpolation, each force constant, apart from the dipoles' part, which is summed by Ewald's method, is shared among its pair's periodic images, with weights that fall as the seventh power of their distance, and the shares are then adjusted to meet Born and Huang's conditions of rotational invariance and zero stress. That leaves the modes at the superlattice's own wavevectors as they were calculated.", "There are imaginary modes at 3 of the 6 wavevectors that were calculated. The lowest calculated mode is 176i cm⁻¹ at Γ. It has 61% of its kinetic energy on Ga and 26% on F, and moves the atoms mostly along c. F moves furthest. So the crystal would distort at 0 K, unless zero-point motion prevents it. Heat can make such a structure stable, which harmonic phonons can't show.", "The sums over the modes don't count as values, since they need every mode to be real. With every imaginary mode, which is 1.4% of all, taken as a real one of the same size, the sums over the zone give a mean frequency of 508 cm⁻¹, a zero-point energy of 94.5 meV per atom, and at 298 K an entropy of 16.8 and a heat capacity of 16.2 J/(K·mol of atoms). The lowest gap in the spectrum runs from 623 to 713 cm⁻¹.", "The dispersion's lines are in the reciprocal axes of the conventional cell, and run from Γ up to the wave that doubles the primitive cell. A point with * is interpolated, which is least sure for the lowest branches, and can make a real mode imaginary, or an imaginary one real. At ζ = 0 the longitudinal modes have their shift for that direction. On a superlattice under 10 Å across, a low mode with * can be off by half or more, as one was in our test of HfVGe."]}, "run_times": {"this_property": ["Our DFT code, r²SCAN single point, 33 runs (20 atoms, 48 k-points): 14 to 32 s each on 4 vCPUs, summing to 13 min.", "Our DFT code, r²SCAN single point, 106 runs (40 atoms, 24 k-points): 10 to 41 s each on 16 vCPUs (Intel Xeon), summing to 36 min.", "Our DFT code, r²SCAN DFPT permittivity and Born charges with their ground state (20 atoms, 36 k-points, further k-points of its own for the field's response): 14 s on 16 vCPUs (Intel Xeon).", "phonopy, phonon spectrum and thermal properties from given force constants (20 atoms): 6 s on 4 vCPUs (AMD EPYC).", "phonopy, phonon spectrum and thermal properties from given force constants (20 atoms): 56 s on 1 vCPU (Intel Xeon).", "phonopy, phonon density of states from given force constants (20 atoms): 15 s on 1 vCPU (Intel Xeon).", "phonopy, phonon dispersion from given force constants (20 atoms): 1 s on 1 vCPU (Intel Xeon).", "Together these used 11 vCPU-hours."]}}